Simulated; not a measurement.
{"formula": "CoGa2O4", "space_group": "Imma", "property": "the gap and the moments in a hybrid functional", "method": {"name": "a hybrid functional, starting from the crystal as relaxed in r²SCAN+U (U = 2.3 eV on Co)", "program": "dft", "settings": {"hybrid": "B3LYP"}, "run_in": "B3LYP", "as_run": ["The DFT code calculated the crystal as relaxed in r²SCAN+U, with no atom moved and in its magnetic order, in B3LYP, which has 20% exact exchange at every range, with parameters fitted to molecules."], "in_general": "Bands and any moments are made self-consistent in the hybrid from the ground state's magnetic order, with atoms held and without spin–orbit coupling. The less a crystal screens, the more exact exchange it needs. In our tests against 125 nonmagnetic solids' measured gaps, HSE06 was mostly nearer where PBE0 gave under 5 eV, which averaged 0.5 too wide. PBE0 was nearer above. Beyond 6.5 eV both fell short. The DFT code gives the levels and the moments, and our own scripts find the band edges among them.", "caveats": ["The real crystal is a cubic spinel with somewhat over half its Co on octahedral sites, mixed with Ga, and the rest on tetrahedral ones. This is an ordered model with all of it on octahedral sites, in Imma, whose a and b axes lie at 45° to the cube's."]}, "notes": ["The DFT code calculated the crystal as relaxed in r²SCAN+U, with no atom moved and in its magnetic order, in B3LYP, which has 20% exact exchange at every range, with parameters fitted to molecules."], "structure": {"cell": {"a": 5.794, "b": 5.935, "c": 8.356}, "sites": [["Co", "4c", 0.25, 0.25, 0.25], ["Ga", "4a", 0, 0, 0], ["Ga", "4e", 0, 0.25, 0.6345], ["O", "8h", 0, 0.0043, 0.235], ["O", "8i", 0.2349, 0.25, 0.9978]], "relaxed_in": "r²SCAN+U (U = 2.3 eV on Co)", "starting_structure": "a calculated one from the Alexandria database"}, "values": {"band_gap_by_B3LYP_in_eV": 2.87}, "notes_on_the_results": {"notes": ["Band gap (B3LYP): 2.87 eV, direct. That is in the zone of the magnetic cell, which is twice as large as the crystal's primitive cell and folds its bands. r²SCAN+U's own gap is 1.70 eV, and direct.", "Moments in B3LYP: Co 2.57 (2.59 before) μB, with a net moment of 0.00 μB per formula unit."]}, "run_times": {"this_calculation": ["B3LYP single point with band energies (28 atoms, 24 k-points, bands at 4 k-points, spin-polarised): 9.0 min on 16 vCPUs (Intel Xeon)."]}}